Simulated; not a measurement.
{"formula": "Ag2(NO3)Br", "space_group": "Pnma", "property": "point defect", "of": {"defect": "Cl on O's site", "site": ["O", "4c", 0.2882, 0.25, 0.7102]}, "method": {"name": "HSE06 supercell at one k-point, with the atoms held where r²SCAN left them after a search in PBEsol, and corrected for its size", "program": "VASP 6.6.1, with our DFT code for the band gap and the permittivities, and pydefect 0.10.1 for the correction"}, "notes": ["Charges from +3 to −1 were calculated, in a supercell of 112 atoms whose images lie 12.2 Å apart. There, at one mean-value k-point, away from Γ, VASP relaxed 17 defect structures with PBEsol, and then, with r²SCAN, the best at each charge that the defect held. A relaxation stops, often at its first step in the second functional, once it is predicted to gain under 4 meV more in the first or 8 meV in the second, and that gain is counted. One that runs out of steps may have up to 50 meV left. The size correction (after Kumagai and Oba) uses a static permittivity taken as 9.4 to 9.7 by axis. In our DFT code's perturbation theory with r²SCAN a polar vibration is imaginary, at 61i cm⁻¹, so the crystal has no static permittivity of its own, and that vibration is taken as real and very soft. Of two sites it is on the one that is lowest at a charge of +1, by 0.03 eV in PBEsol. Its other charges were started only there, and on another site its levels may differ.", "Only the nearest neighbours are listed, so longer bonds may be left out.", "The remaining notes are on the crystal's structure and ground state.", "r²SCAN puts Cu's and Ag's filled d levels too high, so such a compound's gap is typically 0.8 to 1.5 eV too narrow, and can close."], "caution": "Some of these results are doubtful; see the notes after them.", "values": {"host_band_gap_eV": 3.12, "stable_charges": null, "transition_levels": [{"charges": "+1/-1", "above_valence_band_eV": null, "below_conduction_band_eV": null}]}, "structure": {"cell": {"a": 6.734, "b": 5.08, "c": 13.001}, "sites": [["Ag", "4c", 0.1399, 0.25, 0.2486], ["Ag", "4c", 0.2599, 0.25, 0.9733], ["N", "4c", 0.1456, 0.25, 0.6489], ["Br", "4c", 0.3885, 0.25, 0.4105], ["O", "4c", 0.2882, 0.25, 0.7102], ["O", "8d", 0.0719, 0.0363, 0.6178]], "relaxed_in": "r²SCAN", "starting_structure": "a measured one from the Crystallography Open Database"}, "ground_state": {"method": "r²SCAN", "program": "our DFT code", "energy_above_hull_meV_per_atom": 0, "magnetic_order": "none"}, "notes_on_the_results": {"notes": ["By its imaginary polar vibration the perfect crystal would distort at 0 K, and these numbers are for the undistorted form.", "VASP then ran HSE06 on two of the defect's structures and on the perfect cell, with the atoms held. Those are the states that were stable in r²SCAN or might become so, and the hybrid hasn't tested any other charge. The valence-band top is the perfect cell's highest level, moved by r²SCAN's step from its k-point to the true top, and the gap of 3.1 eV is HSE06's by our DFT code.", "As the Fermi level rises through the gap, the defect's charge seems to go from +1 to −1. (+1/−1) isn't settled: at a charge of 0, the search for a trapped hole found only one that has at most a quarter of its orbital on any one atom, and whose depth this method can't give. Such a carrier can still be a small polaron that one atom shares with its neighbours. By r²SCAN or r²SCAN+rVV10, with the self-interaction taken out, most that we examined had over two thirds of their orbital on seven atoms. Whatever that state's energy, the charges +1 and −1 cross 0.66 eV above the valence-band top and 2.46 eV below the conduction-band bottom, so the acceptor level is at least that deep. The charge of +1 may not be stable at all, since the state at a charge of 0 may lie lower.", "Counting from the valence-band top, the study from r²SCAN's energies, in the same gap, has (+1/−1) unsettled at 0.67 eV.", "At a charge of +1, it has 1 N at 1.89 Å, where O had 1 N at 1.25 Å, and lies 0.3 Å off the site. At a charge of −1, it has 3 Ag at 2.53 to 2.60 Å and 3 O at 3.00 to 3.07 Å, where O had 1 N at 1.25 Å, 3 O at 2.18 to 3.13 Å and 2 Ag at 2.63 Å (of which 1 N is now 3.24 Å away), and lies 1.1 Å off the site, and one N atom has moved 1.3 Å away from the defect's site.", "At a charge of −1, HSE06 leaves a force of 1.1 eV/Å, net of any in the perfect cell, on an atom, so that state might gain up to some tenths of an eV by relaxing.", "HSE06 often makes so wide a gap too narrow, by a few tenths of an eV or, in the widest, by over 2 eV, so levels may lie further from one edge or both than is given, and one just inside the true gap may be missed."], "on_the_method": {"known_error": "Twenty donors' levels were 0.13 eV from measured ones on average, but the eight deeper than 0.1 eV were 0.3 off and the worst 1.2."}}, "run_times": {"this_property": ["Our DFT code, r²SCAN single point (28 atoms, 24 k-points): 21 s on 4 vCPUs (AMD EPYC).", "Our DFT code, r²SCAN single point (28 atoms, 80 k-points): 11 s on 16 vCPUs (AMD EPYC).", "Our DFT code, HSE06 single point with band energies (28 atoms, 30 k-points, bands at 3 k-points): 4.2 min on 16 vCPUs (AMD EPYC).", "Our DFT code, r²SCAN single point with band energies (28 atoms, 64 k-points, bands at 4 k-points): 11 s on 16 vCPUs (AMD EPYC).", "Our DFT code, r²SCAN DFPT Γ-point phonons, permittivity and Born charges with their ground state (28 atoms, 32 k-points, further k-points of its own for the field's response): 2.0 min on 16 vCPUs (AMD EPYC).", "pydefect, finite-size charge corrections, 36 runs: 2 to 9 s each on 4 vCPUs, summing to 2.5 min.", "Its runs, timed or not, include those on the perfect crystal, and the semilocal search for the defect's structures."]}}